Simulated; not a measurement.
{"formula": "Ru2TiSi", "space_group": "Fm-3m", "property": "electronic permittivity and Born charges", "method": {"name": "HSE06 perturbation theory, with the ions held, on the structure from r²SCAN", "program": "dft", "known_error": "In our tests of HSE06 on 19 crystals without moments, the electronic permittivity was typically 2% from the measured one, and at worst 35% too low."}, "notes": ["The indices and the reflectance, at normal incidence, hold well below the gap and above the vibrations, and the polarisability is by Clausius and Mossotti's relation.", "The structure's stability wasn't tested in HSE06.", "The remaining notes are on the crystal's structure and ground state.", "In an intermetallic compound, boride, carbide or silicide of a transition metal, the gap in r²SCAN can be too wide as well as too narrow."], "caution": "Some of these results are doubtful; see the notes after them.", "values": {"electronic_permittivity": 20.9, "refractive_index": 4.57, "principal_refractive_indices": [4.571, 4.571, 4.571], "birefringence": 0.0, "reflectance_below_the_gap": 0.411, "electronic_polarisability_Å3_per_formula_unit": 11.0, "electronic_permittivity_tensor": [[20.9, 0, 0], [0, 20.9, 0], [0, 0, 20.9]], "born_charges_e": [{"site": "Ru", "mean": -5.22}, {"site": "Ti", "mean": 5.86}, {"site": "Si", "mean": 4.59}]}, "structure": {"cell": {"a": 5.96}, "sites": [["Ru", "8c", 0.25, 0.25, 0.25], ["Ti", "4a", 0, 0, 0], ["Si", "4b", 0.5, 0.5, 0.5]], "relaxed_in": "r²SCAN", "starting_structure": "a calculated one from the Materials Cloud three-dimensional crystals database, as copied in the data set Massive Atomic Diversity"}, "ground_state": {"method": "r²SCAN", "program": "dft", "energy_above_hull_meV_per_atom": 0, "magnetic_order": "none"}, "notes_on_the_results": {"notes": ["Where the gap without exact exchange is narrow or closed, as it is here, HSE06's electronic permittivity can be far off."]}, "run_times": {"this_property": ["HSE06 single point (4 atoms, 5×5×5 k-mesh): 6 s on 16 vCPUs (AMD EPYC).", "HSE06 DFPT permittivity and Born charges with their ground state (4 atoms, 5×5×5 k-mesh, 8×8×8 non-uniform k-mesh for the field's response in a reduced basis, 3×3×3 k-mesh for the exact exchange in that response): 64 s on 16 vCPUs (AMD EPYC).", "Together these used 19 vCPU-minutes."]}}